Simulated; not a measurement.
{"formula": "Sr2HoRuO6", "space_group": "P2_1/c", "property": "surface energy and band edges", "of": {"face": "(0 0 1)", "terminations": ["O, with 2 Sr at 0.13 Å beneath it as cut", "2 O, with HoRu at 0.30 Å beneath it as cut"]}, "method": {"name": "r²SCAN on a slab, with HSE06 for the band edges that are marked so", "program": "our DFT code"}, "notes": ["The cut breaks 18.0 Sr–O (2.55 to 2.89 Å), 3.0 Ho–O (2.20 Å) and 3.0 Ru–O (1.96 Å) bonds per nm², for the two new faces together.", "The slab's two sides differ, so its energy and stress are their means, and any pair of numbers is in the order of the terminations.", "The slab is bare and stoichiometric. A learned potential (PET-OMat) chose its cut and starting positions, from which r²SCAN relaxed it, with its middle held.", "The remaining notes are on the crystal's structure and ground state.", "Ho is calculated as trivalent, with its 4f electrons held in the core, so their moment and levels are left out. Its PAW file is pslibrary's, regenerated with an added f projector that was set by agreement with VASP.", "r²SCAN can choose the wrong magnetic order, or give one to a crystal that really has none."], "caution": "Some of these results are doubtful; see the notes after them.", "structure": {"cell": {"a": 5.757, "b": 5.79, "c": 9.953, "beta": 125.02}, "sites": [["Sr", "4e", 0.2579, 0.0323, 0.7508], ["Ho", "2a", 0, 0, 0], ["Ru", "2d", 0.5, 0, 0.5], ["O", "4e", 0.1955, 0.0161, 0.2659], ["O", "4e", 0.2687, 0.7015, 0.0366], ["O", "4e", 0.3392, 0.2303, 0.038]], "relaxed_in": "r²SCAN", "starting_structure": "a measured one from the Crystallography Open Database", "slab": {"atoms": 60, "thickness_A": 24.5, "surface_cell": {"a": 5.76, "b": 5.79, "gamma": 90.0}}}, "values": {"mean_surface_energy_J_per_m2": null, "ionisation_energy_eV": null, "electron_affinity_eV": null}, "ground_state": {"method": "r²SCAN", "program": "our DFT code", "energy_above_hull_meV_per_atom": 0, "magnetic_order_without_4f_moments": "antiferromagnetic"}, "notes_on_the_results": {"notes": ["The slab, or the cell that it's set against, may not have kept the crystal's state of spins and orbitals, since the slab has under a quarter of that cell's gap. So its figures are unreliable, and none is given as a value.", "The remaining notes are on the crystal's structure and ground state.", "Without a U, the gap in r²SCAN of a compound with moments on an open d shell can be several times too narrow.", "The ground state leaves out spin–orbit coupling, which is strong on Ru, and can change or remove the moments, and with them the order and any gap."], "on_the_method": {"known_error": "None applies, since it gives no value."}}, "run_times": {"this_property": ["The learned potential PET-OMat, first guess at the structure, which DFT may not use (20 atoms): 8 s on 4 vCPUs (Intel Xeon).", "The learned potential PET-OMat, screening and relaxations of candidate slabs, 3 runs (at most 96 atoms): from 87 s (1 face) to 8.1 min (14 faces) on 16 vCPUs (AMD EPYC), summing to 12 min.", "Our DFT code, r²SCAN single point, 14 runs (spin-polarised): from 11 s (20 atoms, 48 k-points) to 4.4 min (60 atoms, 25 k-points, cell with vacuum) on 16 vCPUs, summing to 13 min.", "Our DFT code, r²SCAN relaxation in a fixed cell, 6 runs (spin-polarised, cell with vacuum): from 49 s (40 atoms, 6 k-points, 6 steps) to 2.2 min (60 atoms, 16 k-points, 7 steps) on 16 vCPUs (AMD EPYC), summing to 7.1 min.", "Our DFT code, r²SCAN single point with band energies, 4 runs (spin-polarised): from 15 s (20 atoms, 30 k-points, bands at 1 k-point) to 3.6 min (60 atoms, 25 k-points, bands at 38 k-points, cell with vacuum) on 16 vCPUs (AMD EPYC), summing to 10 min.", "Our DFT code, HSE06 single point with band energies (20 atoms, 30 k-points, bands at 4 k-points, spin-polarised): 6.0 min on 16 vCPUs (AMD EPYC).", "Our DFT code, HSE06 single point, 3 runs (40 atoms, spin-polarised, cell with vacuum): from 20 min (9 k-points) to 36 min (6 k-points) on 16 vCPUs (AMD EPYC), summing to 87 min.", "Together these used 36 vCPU-hours.", "These runs were for 3 cuts of its faces together."]}}